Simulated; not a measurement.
{"series": "on β-Si₃N₄(0001) with 6.0 NH₂ and 6.0 NH per nm²: Si₂Cl₆ binds at N–H and loses L as HL", "what_changes": "which ligand L reacts", "about": "These values are gathered from the members' own records, and the series may have further members that aren't given here. A pair of members is compared in the methods that have both. The methods disagree on it if two put it in opposite orders, each by more than any stated margin, and it's otherwise too close to tell if one is within that margin. Signs are counted likewise. A percentage is null where the mean size is within the margin. Agreement between methods doesn't show that they're right.", "quantities": [{"quantity": "the barrier from the lowest earlier minimum on the surface to the saddle, in eV", "methods_and_checks": [{"for": ["Cl"], "about": "Plane-wave PAW DFT on slabs in the DFT code, with no zero-point terms. A learned potential proposed the structures, r²SCAN+rVV10 converged them, and any other method is a single point on those. This sort of step missed our check against measurements. Against 4 measured apparent activation energies, of silanes with silica's OH and of water with Al–CH₃, with zero-point terms added, r²SCAN+rVV10 was off by 0.27 eV on average (31% of their mean size), and too low in 2. On the same structures the error was 0.26 eV (30%) in HSE06-D3(BJ), 0.28 eV (33%) in rev-vdW-DF2, 0.48 eV (56%) in RPBE. Of 5 differences over 0.3 eV between those cases, r²SCAN+rVV10 had the right sign in 3, and was off by 0.45 eV (55%) on average. One reference was measured in supercritical CO₂, and one is our slope through two measured rates. No barrier of a metal precursor, or on a nitride, was checked. As a rough test of energies, one molecule's ligand exchanges in r²SCAN+rVV10 released this share of a whole cycle's measured heat, which includes the film's condensation: 72% for Al₂O₃. RPBE has no dispersion term, so can put a state that dispersion binds, as it does a large adsorbed molecule, far too high. The methods' agreement is therefore also counted without it. A value “on a cluster” is a hybrid's on the slab, corrected to the named method on a cluster that is cut from it, and so isn't independent of that hybrid's."}, {"for": ["SiCl₃"], "about": "Plane-wave PAW DFT on slabs in the DFT code, with no zero-point terms. A learned potential proposed the structures, r²SCAN+rVV10 converged them, and any other method is a single point on those. This sort of step missed our check against measurements. Against 4 measured apparent activation energies, of silanes with silica's OH and of water with Al–CH₃, with zero-point terms added, r²SCAN+rVV10 was off by 0.27 eV on average (31% of their mean size), and too low in 2. On the same structures the error was 0.26 eV (30%) in HSE06-D3(BJ), 0.28 eV (33%) in rev-vdW-DF2, 0.48 eV (56%) in RPBE. Of 5 differences over 0.3 eV between those cases, r²SCAN+rVV10 had the right sign in 3, and was off by 0.45 eV (55%) on average. One reference was measured in supercritical CO₂, and one is our slope through two measured rates. No barrier of a metal precursor, or on a nitride, was checked. As a rough test of energies, one molecule's ligand exchanges in r²SCAN+rVV10 released this share of a whole cycle's measured heat, which includes the film's condensation: 72% for Al₂O₃. RPBE has no dispersion term, so can put a state that dispersion binds, as it does a large adsorbed molecule, far too high. The methods' agreement is therefore also counted without it."}], "members": [{"member": "Cl", "note": "Its own record lists a doubt.", "r²SCAN+rVV10": 0.62, "CCSD(T) on a cluster": 0.57, "HSE06-D3(BJ)": 0.71, "rev-vdW-DF2": 0.65, "RPBE": 1.28, "ωB97M-V": 0.64}, {"member": "SiCl₃", "note": "Its own record lists a doubt.", "r²SCAN+rVV10": 1.29, "HSE06-D3(BJ)": 1.29, "rev-vdW-DF2": 1.23, "RPBE": 1.33, "ωB97M-V": 1.27}], "agreement": {"margin": 0.03, "all methods but CCSD(T) on a cluster and RPBE": {"on_each_member's_sign": {"agree": 2, "disagree": 0}, "on_each_pair's_order": {"agree": 1, "disagree": 0}}, "all methods": {"on_each_member's_sign": {"agree": 2, "disagree": 0}, "on_each_pair's_order": {"agree": 1, "disagree": 0}}, "HSE06-D3(BJ) against r²SCAN+rVV10": {"on_each_member's_sign": {"agree": 2, "disagree": 0}, "on_each_pair's_order": {"agree": 1, "disagree": 0}, "mean_difference": 0.045, "mean_absolute_difference_as_percent_of_the_mean_size": 4.7, "mean_absolute_difference_in_changes_between_members_as_percent_of_their_mean_size": 13.4}, "rev-vdW-DF2 against r²SCAN+rVV10": {"on_each_member's_sign": {"agree": 2, "disagree": 0}, "on_each_pair's_order": {"agree": 1, "disagree": 0}, "mean_difference": -0.015, "mean_absolute_difference_as_percent_of_the_mean_size": 4.7, "mean_absolute_difference_in_changes_between_members_as_percent_of_their_mean_size": 13.4}, "ωB97M-V against r²SCAN+rVV10": {"on_each_member's_sign": {"agree": 2, "disagree": 0}, "on_each_pair's_order": {"agree": 1, "disagree": 0}, "mean_difference": 0.0, "mean_absolute_difference_as_percent_of_the_mean_size": 2.1, "mean_absolute_difference_in_changes_between_members_as_percent_of_their_mean_size": 6.0}, "RPBE against r²SCAN+rVV10": {"on_each_member's_sign": {"agree": 2, "disagree": 0}, "on_each_pair's_order": {"agree": 1, "disagree": 0}, "mean_difference": 0.35, "mean_absolute_difference_as_percent_of_the_mean_size": 36.6, "mean_absolute_difference_in_changes_between_members_as_percent_of_their_mean_size": 92.5}}}, {"quantity": "the saddle's energy from the gas, in eV", "methods_and_checks": [{"for": ["Cl"], "about": "Plane-wave PAW DFT on slabs in the DFT code, with no zero-point terms. A learned potential proposed the structures, r²SCAN+rVV10 converged them, and any other method is a single point on those. This sort of step missed our check against measurements. Against 4 measured apparent activation energies, of silanes with silica's OH and of water with Al–CH₃, with zero-point terms added, r²SCAN+rVV10 was off by 0.27 eV on average (31% of their mean size), and too low in 2. On the same structures the error was 0.26 eV (30%) in HSE06-D3(BJ), 0.28 eV (33%) in rev-vdW-DF2, 0.48 eV (56%) in RPBE. Of 5 differences over 0.3 eV between those cases, r²SCAN+rVV10 had the right sign in 3, and was off by 0.45 eV (55%) on average. One reference was measured in supercritical CO₂, and one is our slope through two measured rates. No barrier of a metal precursor, or on a nitride, was checked. As a rough test of energies, one molecule's ligand exchanges in r²SCAN+rVV10 released this share of a whole cycle's measured heat, which includes the film's condensation: 72% for Al₂O₃. RPBE has no dispersion term, so can put a state that dispersion binds, as it does a large adsorbed molecule, far too high. The methods' agreement is therefore also counted without it. A value “on a cluster” is a hybrid's on the slab, corrected to the named method on a cluster that is cut from it, and so isn't independent of that hybrid's."}, {"for": ["SiCl₃"], "about": "Plane-wave PAW DFT on slabs in the DFT code, with no zero-point terms. A learned potential proposed the structures, r²SCAN+rVV10 converged them, and any other method is a single point on those. This sort of step missed our check against measurements. Against 4 measured apparent activation energies, of silanes with silica's OH and of water with Al–CH₃, with zero-point terms added, r²SCAN+rVV10 was off by 0.27 eV on average (31% of their mean size), and too low in 2. On the same structures the error was 0.26 eV (30%) in HSE06-D3(BJ), 0.28 eV (33%) in rev-vdW-DF2, 0.48 eV (56%) in RPBE. Of 5 differences over 0.3 eV between those cases, r²SCAN+rVV10 had the right sign in 3, and was off by 0.45 eV (55%) on average. One reference was measured in supercritical CO₂, and one is our slope through two measured rates. No barrier of a metal precursor, or on a nitride, was checked. As a rough test of energies, one molecule's ligand exchanges in r²SCAN+rVV10 released this share of a whole cycle's measured heat, which includes the film's condensation: 72% for Al₂O₃. RPBE has no dispersion term, so can put a state that dispersion binds, as it does a large adsorbed molecule, far too high. The methods' agreement is therefore also counted without it."}], "members": [{"member": "Cl", "note": "Its own record lists a doubt.", "r²SCAN+rVV10": -0.16, "CCSD(T) on a cluster": -0.18, "HSE06-D3(BJ)": -0.33, "rev-vdW-DF2": -0.03, "RPBE": 1.53, "ωB97M-V": -0.18}, {"member": "SiCl₃", "note": "Its own record lists a doubt.", "r²SCAN+rVV10": 0.42, "HSE06-D3(BJ)": 0.18, "rev-vdW-DF2": 0.51, "RPBE": 2.18, "ωB97M-V": 0.31}], "agreement": {"margin": 0.03, "all methods but CCSD(T) on a cluster and RPBE": {"on_each_member's_sign": {"agree": 1, "disagree": 0, "too_close_to_tell": 1}, "on_each_pair's_order": {"agree": 1, "disagree": 0}}, "all methods": {"on_each_member's_sign": {"agree": 1, "disagree": 1}, "on_each_pair's_order": {"agree": 1, "disagree": 0}}, "HSE06-D3(BJ) against r²SCAN+rVV10": {"on_each_member's_sign": {"agree": 2, "disagree": 0}, "on_each_pair's_order": {"agree": 1, "disagree": 0}, "mean_difference": -0.205, "mean_absolute_difference_as_percent_of_the_mean_size": 70.7, "mean_absolute_difference_in_changes_between_members_as_percent_of_their_mean_size": 12.1}, "rev-vdW-DF2 against r²SCAN+rVV10": {"on_each_member's_sign": {"agree": 1, "disagree": 0, "too_close_to_tell": 1}, "on_each_pair's_order": {"agree": 1, "disagree": 0}, "mean_difference": 0.11, "mean_absolute_difference_as_percent_of_the_mean_size": 37.9, "mean_absolute_difference_in_changes_between_members_as_percent_of_their_mean_size": 6.9}, "ωB97M-V against r²SCAN+rVV10": {"on_each_member's_sign": {"agree": 2, "disagree": 0}, "on_each_pair's_order": {"agree": 1, "disagree": 0}, "mean_difference": -0.065, "mean_absolute_difference_as_percent_of_the_mean_size": 22.4, "mean_absolute_difference_in_changes_between_members_as_percent_of_their_mean_size": 15.5}, "RPBE against r²SCAN+rVV10": {"on_each_member's_sign": {"agree": 1, "disagree": 1}, "on_each_pair's_order": {"agree": 1, "disagree": 0}, "mean_difference": 1.73, "mean_absolute_difference_as_percent_of_the_mean_size": 594.8, "mean_absolute_difference_in_changes_between_members_as_percent_of_their_mean_size": 12.1}}}, {"quantity": "the adsorption energy, in eV", "methods_and_checks": [{"for": ["Cl"], "about": "Plane-wave PAW DFT on slabs in the DFT code, with no zero-point terms. A learned potential proposed the structures, r²SCAN+rVV10 converged them, and any other method is a single point on those. This sort of step missed our check against measurements. Against 4 measured apparent activation energies, of silanes with silica's OH and of water with Al–CH₃, with zero-point terms added, r²SCAN+rVV10 was off by 0.27 eV on average (31% of their mean size), and too low in 2. On the same structures the error was 0.26 eV (30%) in HSE06-D3(BJ), 0.28 eV (33%) in rev-vdW-DF2, 0.48 eV (56%) in RPBE. Of 5 differences over 0.3 eV between those cases, r²SCAN+rVV10 had the right sign in 3, and was off by 0.45 eV (55%) on average. One reference was measured in supercritical CO₂, and one is our slope through two measured rates. No barrier of a metal precursor, or on a nitride, was checked. As a rough test of energies, one molecule's ligand exchanges in r²SCAN+rVV10 released this share of a whole cycle's measured heat, which includes the film's condensation: 72% for Al₂O₃. RPBE has no dispersion term, so can put a state that dispersion binds, as it does a large adsorbed molecule, far too high. The methods' agreement is therefore also counted without it. A value “on a cluster” is a hybrid's on the slab, corrected to the named method on a cluster that is cut from it, and so isn't independent of that hybrid's."}, {"for": ["SiCl₃"], "about": "Plane-wave PAW DFT on slabs in the DFT code, with no zero-point terms. A learned potential proposed the structures, r²SCAN+rVV10 converged them, and any other method is a single point on those. This sort of step missed our check against measurements. Against 4 measured apparent activation energies, of silanes with silica's OH and of water with Al–CH₃, with zero-point terms added, r²SCAN+rVV10 was off by 0.27 eV on average (31% of their mean size), and too low in 2. On the same structures the error was 0.26 eV (30%) in HSE06-D3(BJ), 0.28 eV (33%) in rev-vdW-DF2, 0.48 eV (56%) in RPBE. Of 5 differences over 0.3 eV between those cases, r²SCAN+rVV10 had the right sign in 3, and was off by 0.45 eV (55%) on average. One reference was measured in supercritical CO₂, and one is our slope through two measured rates. No barrier of a metal precursor, or on a nitride, was checked. As a rough test of energies, one molecule's ligand exchanges in r²SCAN+rVV10 released this share of a whole cycle's measured heat, which includes the film's condensation: 72% for Al₂O₃. RPBE has no dispersion term, so can put a state that dispersion binds, as it does a large adsorbed molecule, far too high. The methods' agreement is therefore also counted without it."}], "members": [{"member": "Cl", "note": "Its own record lists a doubt.", "r²SCAN+rVV10": -0.78, "CCSD(T) on a cluster": -0.75, "HSE06-D3(BJ)": -1.04, "rev-vdW-DF2": -0.69, "RPBE": 0.84, "ωB97M-V": -0.82}, {"member": "SiCl₃", "note": "Its own record lists a doubt. In its adsorbed state a bond of the surface's own has already changed.", "r²SCAN+rVV10": -0.88, "HSE06-D3(BJ)": -1.1, "rev-vdW-DF2": -0.72, "RPBE": 0.85, "ωB97M-V": -0.96}], "agreement": {"margin": 0.03, "all methods but CCSD(T) on a cluster and RPBE": {"on_each_member's_sign": {"agree": 2, "disagree": 0}, "on_each_pair's_order": {"agree": 0, "disagree": 0, "too_close_to_tell": 1}}, "all methods": {"on_each_member's_sign": {"agree": 0, "disagree": 2}, "on_each_pair's_order": {"agree": 0, "disagree": 0, "too_close_to_tell": 1}}, "HSE06-D3(BJ) against r²SCAN+rVV10": {"on_each_member's_sign": {"agree": 2, "disagree": 0}, "on_each_pair's_order": {"agree": 1, "disagree": 0}, "mean_difference": -0.24, "mean_absolute_difference_as_percent_of_the_mean_size": 28.9, "mean_absolute_difference_in_changes_between_members_as_percent_of_their_mean_size": 40.0}, "rev-vdW-DF2 against r²SCAN+rVV10": {"on_each_member's_sign": {"agree": 2, "disagree": 0}, "on_each_pair's_order": {"agree": 0, "disagree": 0, "too_close_to_tell": 1}, "mean_difference": 0.125, "mean_absolute_difference_as_percent_of_the_mean_size": 15.1, "mean_absolute_difference_in_changes_between_members_as_percent_of_their_mean_size": 70.0}, "ωB97M-V against r²SCAN+rVV10": {"on_each_member's_sign": {"agree": 2, "disagree": 0}, "on_each_pair's_order": {"agree": 1, "disagree": 0}, "mean_difference": -0.06, "mean_absolute_difference_as_percent_of_the_mean_size": 7.2, "mean_absolute_difference_in_changes_between_members_as_percent_of_their_mean_size": 40.0}, "RPBE against r²SCAN+rVV10": {"on_each_member's_sign": {"agree": 0, "disagree": 2}, "on_each_pair's_order": {"agree": 0, "disagree": 0, "too_close_to_tell": 1}, "mean_difference": 1.68, "mean_absolute_difference_as_percent_of_the_mean_size": 201.8, "mean_absolute_difference_in_changes_between_members_as_percent_of_their_mean_size": 110.0}}}, {"quantity": "the reaction energy, in eV", "methods_and_checks": [{"for": ["Cl"], "about": "Plane-wave PAW DFT on slabs in the DFT code, with no zero-point terms. A learned potential proposed the structures, r²SCAN+rVV10 converged them, and any other method is a single point on those. This sort of step missed our check against measurements. Against 4 measured apparent activation energies, of silanes with silica's OH and of water with Al–CH₃, with zero-point terms added, r²SCAN+rVV10 was off by 0.27 eV on average (31% of their mean size), and too low in 2. On the same structures the error was 0.26 eV (30%) in HSE06-D3(BJ), 0.28 eV (33%) in rev-vdW-DF2, 0.48 eV (56%) in RPBE. Of 5 differences over 0.3 eV between those cases, r²SCAN+rVV10 had the right sign in 3, and was off by 0.45 eV (55%) on average. One reference was measured in supercritical CO₂, and one is our slope through two measured rates. No barrier of a metal precursor, or on a nitride, was checked. As a rough test of energies, one molecule's ligand exchanges in r²SCAN+rVV10 released this share of a whole cycle's measured heat, which includes the film's condensation: 72% for Al₂O₃. RPBE has no dispersion term, so can put a state that dispersion binds, as it does a large adsorbed molecule, far too high. The methods' agreement is therefore also counted without it. A value “on a cluster” is a hybrid's on the slab, corrected to the named method on a cluster that is cut from it, and so isn't independent of that hybrid's."}, {"for": ["SiCl₃"], "about": "Plane-wave PAW DFT on slabs in the DFT code, with no zero-point terms. A learned potential proposed the structures, r²SCAN+rVV10 converged them, and any other method is a single point on those. This sort of step missed our check against measurements. Against 4 measured apparent activation energies, of silanes with silica's OH and of water with Al–CH₃, with zero-point terms added, r²SCAN+rVV10 was off by 0.27 eV on average (31% of their mean size), and too low in 2. On the same structures the error was 0.26 eV (30%) in HSE06-D3(BJ), 0.28 eV (33%) in rev-vdW-DF2, 0.48 eV (56%) in RPBE. Of 5 differences over 0.3 eV between those cases, r²SCAN+rVV10 had the right sign in 3, and was off by 0.45 eV (55%) on average. One reference was measured in supercritical CO₂, and one is our slope through two measured rates. No barrier of a metal precursor, or on a nitride, was checked. As a rough test of energies, one molecule's ligand exchanges in r²SCAN+rVV10 released this share of a whole cycle's measured heat, which includes the film's condensation: 72% for Al₂O₃. RPBE has no dispersion term, so can put a state that dispersion binds, as it does a large adsorbed molecule, far too high. The methods' agreement is therefore also counted without it."}], "members": [{"member": "Cl", "note": "Its own record lists a doubt.", "r²SCAN+rVV10": -0.33, "CCSD(T) on a cluster": -0.46, "HSE06-D3(BJ)": -0.55, "rev-vdW-DF2": -0.28, "RPBE": 0.59, "ωB97M-V": -0.42}, {"member": "SiCl₃", "note": "Its own record lists a doubt.", "r²SCAN+rVV10": -1.21, "HSE06-D3(BJ)": -1.28, "rev-vdW-DF2": -1.08, "RPBE": -0.54, "ωB97M-V": -1.32}], "agreement": {"margin": 0.03, "all methods but CCSD(T) on a cluster and RPBE": {"on_each_member's_sign": {"agree": 2, "disagree": 0}, "on_each_pair's_order": {"agree": 1, "disagree": 0}}, "all methods": {"on_each_member's_sign": {"agree": 1, "disagree": 1}, "on_each_pair's_order": {"agree": 1, "disagree": 0}}, "HSE06-D3(BJ) against r²SCAN+rVV10": {"on_each_member's_sign": {"agree": 2, "disagree": 0}, "on_each_pair's_order": {"agree": 1, "disagree": 0}, "mean_difference": -0.145, "mean_absolute_difference_as_percent_of_the_mean_size": 18.8, "mean_absolute_difference_in_changes_between_members_as_percent_of_their_mean_size": 17.0}, "rev-vdW-DF2 against r²SCAN+rVV10": {"on_each_member's_sign": {"agree": 2, "disagree": 0}, "on_each_pair's_order": {"agree": 1, "disagree": 0}, "mean_difference": 0.09, "mean_absolute_difference_as_percent_of_the_mean_size": 11.7, "mean_absolute_difference_in_changes_between_members_as_percent_of_their_mean_size": 9.1}, "ωB97M-V against r²SCAN+rVV10": {"on_each_member's_sign": {"agree": 2, "disagree": 0}, "on_each_pair's_order": {"agree": 1, "disagree": 0}, "mean_difference": -0.1, "mean_absolute_difference_as_percent_of_the_mean_size": 13.0, "mean_absolute_difference_in_changes_between_members_as_percent_of_their_mean_size": 2.3}, "RPBE against r²SCAN+rVV10": {"on_each_member's_sign": {"agree": 1, "disagree": 1}, "on_each_pair's_order": {"agree": 1, "disagree": 0}, "mean_difference": 0.795, "mean_absolute_difference_as_percent_of_the_mean_size": 103.2, "mean_absolute_difference_in_changes_between_members_as_percent_of_their_mean_size": 28.4}}}]}